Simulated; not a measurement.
{"series": "As on Zn's site in ZnO, at each charge, as a scatterer of heat", "what_changes": "the charge", "about": "These values are gathered from the members' own records, and the series may have further members that aren't given here. A pair of members is compared in the methods that have both. The methods disagree on it if two put it in opposite orders, each by more than any stated margin, and it's otherwise too close to tell if one is within that margin. Signs are counted likewise. A percentage is null where the mean size is within the margin. Agreement between methods doesn't show that they're right.", "quantities": [{"quantity": "the thermal resistivity that 1e20 defects per cm³ add at 300 K, in m K/kW", "methods_and_checks": ["Each value is from VASP's force constants in that method, our T-matrix for one defect, and phono3py's Boltzmann equation, with our own sum over the three lowest branches. HSE06 and PBEsol take part of their force constants from r²SCAN, so the three aren't independent. Scattering by free carriers is left out, and for dopants that give them the measured added resistivity is typically four times r²SCAN's. For other impurities r²SCAN's is typically off by a factor of 1.6, either way. Both missed our pass mark of 1.5. Defects nearly always lower the conductivity, so the tally of signs says little here."], "members": [{"member": "a charge of +3", "r²SCAN": 19.9, "HSE06": 19.8, "PBEsol": 19.7}, {"member": "a charge of +1", "note": "It's rough in PBEsol, for a reason that its own record gives. ", "r²SCAN": 22.2, "HSE06": 22.4, "PBEsol": 38.0}], "agreement": {"all methods": {"on_each_member's_sign": {"agree": 2, "disagree": 0}, "on_each_pair's_order": {"agree": 1, "disagree": 0}}, "HSE06 against r²SCAN": {"on_each_member's_sign": {"agree": 2, "disagree": 0}, "on_each_pair's_order": {"agree": 1, "disagree": 0}, "mean_difference": 0.05, "mean_absolute_difference_as_percent_of_the_mean_size": 0.7, "mean_absolute_difference_in_changes_between_members_as_percent_of_their_mean_size": 13.0}, "PBEsol against r²SCAN": {"on_each_member's_sign": {"agree": 2, "disagree": 0}, "on_each_pair's_order": {"agree": 1, "disagree": 0}, "mean_difference": 7.8, "mean_absolute_difference_as_percent_of_the_mean_size": 38.0, "mean_absolute_difference_in_changes_between_members_as_percent_of_their_mean_size": 695.7}}}, {"quantity": "the fall in the conductivity, as a mean over directions, at 300 K with 1e20 defects per cm³, in per cent", "methods_and_checks": ["Each value is from VASP's force constants in that method, our T-matrix for one defect, and phono3py's Boltzmann equation, with our own sum over the three lowest branches. HSE06 and PBEsol take part of their force constants from r²SCAN, so the three aren't independent. Scattering by free carriers is left out, and for dopants that give them the measured added resistivity is typically four times r²SCAN's. For other impurities r²SCAN's is typically off by a factor of 1.6, either way. Both missed our pass mark of 1.5. Defects nearly always lower the conductivity, so the tally of signs says little here."], "members": [{"member": "a charge of +3", "r²SCAN": 47.5, "HSE06": 50.5, "PBEsol": 46.4}, {"member": "a charge of +1", "note": "It's rough in PBEsol, for a reason that its own record gives. ", "r²SCAN": 50.3, "HSE06": 53.6, "PBEsol": 62.6}], "agreement": {"margin": 1.0, "all methods": {"on_each_member's_sign": {"agree": 2, "disagree": 0}, "on_each_pair's_order": {"agree": 1, "disagree": 0}}, "HSE06 against r²SCAN": {"on_each_member's_sign": {"agree": 2, "disagree": 0}, "on_each_pair's_order": {"agree": 1, "disagree": 0}, "mean_difference": 3.15, "mean_absolute_difference_as_percent_of_the_mean_size": 6.4, "mean_absolute_difference_in_changes_between_members_as_percent_of_their_mean_size": 10.7}, "PBEsol against r²SCAN": {"on_each_member's_sign": {"agree": 2, "disagree": 0}, "on_each_pair's_order": {"agree": 1, "disagree": 0}, "mean_difference": 5.6, "mean_absolute_difference_as_percent_of_the_mean_size": 13.7, "mean_absolute_difference_in_changes_between_members_as_percent_of_their_mean_size": 478.6}}}, {"quantity": "the guest's mean stiffness against being moved alone, as a change in per cent from that of the atom that it replaces", "methods_and_checks": ["Each value is from VASP's force constants in that method, our T-matrix for one defect, and phono3py's Boltzmann equation, with our own sum over the three lowest branches. HSE06 and PBEsol take part of their force constants from r²SCAN, so the three aren't independent. Scattering by free carriers is left out, and for dopants that give them the measured added resistivity is typically four times r²SCAN's. For other impurities r²SCAN's is typically off by a factor of 1.6, either way. Both missed our pass mark of 1.5."], "members": [{"member": "a charge of +3", "r²SCAN": 292.0, "HSE06": 319.0, "PBEsol": 272.0}, {"member": "a charge of +1", "note": "It's rough in PBEsol, for a reason that its own record gives. ", "r²SCAN": 68.0, "HSE06": 84.0, "PBEsol": 32.0}], "agreement": {"margin": 2.0, "all methods": {"on_each_member's_sign": {"agree": 2, "disagree": 0}, "on_each_pair's_order": {"agree": 1, "disagree": 0}}, "HSE06 against r²SCAN": {"on_each_member's_sign": {"agree": 2, "disagree": 0}, "on_each_pair's_order": {"agree": 1, "disagree": 0}, "mean_difference": 21.5, "mean_absolute_difference_as_percent_of_the_mean_size": 11.9, "mean_absolute_difference_in_changes_between_members_as_percent_of_their_mean_size": 4.9}, "PBEsol against r²SCAN": {"on_each_member's_sign": {"agree": 2, "disagree": 0}, "on_each_pair's_order": {"agree": 1, "disagree": 0}, "mean_difference": -28.0, "mean_absolute_difference_as_percent_of_the_mean_size": 15.6, "mean_absolute_difference_in_changes_between_members_as_percent_of_their_mean_size": 7.1}}}]}